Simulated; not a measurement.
{"material": "Pm-3m NiAl(110) on C2/c Cu₆Sn₅(100)", "family": "joints between two conductors", "design": {"substrate": "Cu6Sn5", "film": "NiAl", "fit": 1}, "method": "One abrupt interface between two stoichiometric slabs in vacuum, at 0 K, with the film strained to the substrate. Each crystal was relaxed beforehand in r²SCAN+rVV10 in VASP. The learned potential PET-MAD ranked its faces and endings, and with D3 chose the arrangement, and but for a ferromagnet set the film's thinning and inner displacements and each slab's far face, which DFT holds as they are. r²SCAN+rVV10 in our DFT code (PAW, 480 eV, dipole correction) relaxed up to 6 Å on each side of the interface, and the same atoms of each slab alone, for up to three pairs of endings. The values are those of the pair with the highest work of separation less what its two cuts cost in the potential.", "check_against_measurements": {"summary": "The works were compared with published values for 30 pairs. The 6 pairs of solid elements, whose values rest on estimated surface energies, were 0.27 J/m² off (root mean square), but the 24 of a metal on a carbide, nitride or boride, mostly measured as liquid drops and then raised by 28% (the median by which the solid metals' calculated surface energies exceed their liquids' measured surface tensions), were 1.3 J/m² too high on average, and their differences hardly beat predicting none (1.15 against 1.26 J/m²). The work functions of 41 faces, nearly all of elements, were 0.31 eV off, and 0.11 eV too low on average. Works between other compounds, and the distance, are unchecked. About a fifth of the library was added after this comparison: most of its magnets, ordered alloys and semimetals, every crystal of over 24 atoms, and those with Pr, Nd or a noble gas.", "properties": {"work of separation": {"bar": "missed, with an error in a change of 1.18 J/m², against a bar of 0.45 and 1.44 for predicting no change", "least_change_taken_as_resolved": "1.45 J/m²"}, "contact potential": {"bar": "missed, with an error in a change of 0.41 eV, against a bar of 0.30 and 0.82 for predicting no change", "least_change_taken_as_resolved": "0.45 eV"}}}, "known_limit": "Where a line on other endings gives only their values, their warnings weren't printed. Such an ending may have a field, charge in its bands, next to no gap or rearranged atoms, as about half of those in a test of junctions did.", "warnings": ["Nothing tests whether the two crystals would react, or whether this interface could be grown. Other faces, endings or oxygen contents can give very different values."], "substrate": {"formula": "Cu6Sn5", "space_group": "C2/c", "lattice_lengths_A": [10.944, 7.237, 9.824], "face": "(100)", "cells_in_the_ending": 1, "outer_planes_before_relaxing": "Cu₂Sn₂, Cu₂Sn₂ at 1.1 Å, Cu₂Sn₂ at 2.2 Å", "bare_work_function_eV": 4.58}, "film": {"formula": "NiAl", "space_group": "Pm-3m", "lattice_lengths_A": [2.857, 2.857, 2.857], "face": "(110)", "cells_in_the_ending": 1, "outer_planes_before_relaxing": "NiAl, NiAl at 2.0 Å", "bare_work_function_eV": 4.93}, "fit": "6 cells of NiAl(110) on 1 of Cu₆Sn₅(100), with [1-12] along [010], in 71.1 Å² and 138 atoms; the film is strained by +3.4% and −0.8% in the plane and −0.8% along its normal", "values": {"work_of_separation_J_per_m2": 2.15, "shortest_distance_across_A": 2.39, "contact_potential_eV": 0.36}, "standard_errors": {"work_of_separation_J_per_m2": 0.03, "contact_potential_eV": 0.03, "shortest_distance_across_A": 0.01}, "definitions": {"work_of_separation_J_per_m2": "The energy to part the interface into two relaxed slabs, with the film still strained.", "shortest_distance_across_A": "The shortest distance between an atom of the substrate and one of the film.", "contact_potential_eV": "The film's work function less the substrate's, on the bare faces that join.", "standard_errors": "Rough allowances for tied endings, a field in a slab or charge in r²SCAN's bands. They aren't statistical, and leave out the method's own error."}, "search": ["the learned potential PET-MAD, with D3's dispersion, relaxed 30 placings of 3 pairs of endings, and has a work of separation of 2.28 J/m² for this one", "Cu₆Sn₅ ends, before relaxing and in one cell of its face, in Cu₂Sn₂, Cu₂Sn₂ at 1.1 Å, Cu₂Sn₂ at 2.2 Å", "NiAl ends, before relaxing and in one cell of its face, in NiAl, NiAl at 2.0 Å"], "other_endings": ["in the same DFT with Cu₆Sn₅ ending in Cu₂Sn₂, Cu₄Sn₂ at 1.2 Å, Cu₂Sn₂ at 2.3 Å, which ranks 0.02 J/m² behind: contact potential +0.39 eV and work of separation 2.13 J/m²", "in the same DFT with Cu₆Sn₅ ending in Cu₂Sn₂, Cu₂Sn₂ at 1.2 Å, Cu₄Sn₂ at 2.3 Å, which ranks 0.05 J/m² behind: contact potential +0.29 eV and work of separation 2.10 J/m²", "another pair of endings ties with the first, in this ranking or in the potential's alone, so its values could have come first"], "bonding": "shortest distance across 2.39 Å (Al–Cu, the film's atom first); contacts within 1.17 times their covalent radii and 0.7 Å of both atoms' shortest: Al–Cu 8.4 per nm² at 2.39–2.64 Å, Ni–Sn 7.0 per nm² at 2.47–2.79 Å, Ni–Cu 7.0 per nm² at 2.68–2.97 Å, Al–Sn 7.0 per nm² at 2.78–3.02 Å", "structure": {"cell_A": [[7.237, 0.0, 0.0], [0.0, 9.824, 0.0], [0.0, 0.0, 40.32]], "symbols": "Sn Sn Cu Cu Cu Cu Cu Cu Sn Sn Cu Cu Sn Sn Cu Cu Sn Sn Sn Sn Cu Cu Sn Sn Cu Cu Cu Cu Cu Cu Sn Sn Cu Cu Sn Sn Cu Cu Sn Sn Sn Sn Cu Cu Sn Sn Cu Cu Cu Cu Cu Cu Sn Sn Cu Cu Sn Sn Cu Cu Sn Sn Sn Sn Cu Cu Ni Al Ni Al Ni Al Ni Al Ni Al Ni Al Ni Al Ni Al Ni Al Ni Al Ni Al Ni Al Ni Al Ni Al Ni Al Ni Al Ni Al Ni Al Ni Al Ni Al Ni Al Ni Al Ni Al Ni Al Ni Al Ni Al Ni Al Ni Al Ni Al Ni Al Ni Al Ni Al Ni Al Ni Al Ni Al Ni Al", "substrate_atoms": 66, "positions_from_the_learned_potential_A": [[6.24, 1.88, 6.69], [1.0, 6.79, 6.69], [7.11, 9.12, 7.02], [0.13, 4.21, 7.01], [3.48, 7.27, 7.96], [3.76, 2.36, 7.96], [2.39, 4.96, 7.96], [4.84, 0.04, 7.96], [4.96, 4.85, 7.79], [2.27, 9.76, 7.78], [0.14, 5.53, 9.08], [7.1, 0.61, 9.08], [1.25, 2.82, 8.96], [5.99, 7.73, 8.95], [3.61, 8.76, 10.0], [3.63, 3.85, 10.0], [2.43, 6.33, 10.26], [4.81, 1.42, 10.26], [1.15, 9.22, 10.97], [6.09, 4.31, 10.97], [7.22, 6.83, 11.22], [0.02, 1.91, 11.22], [2.45, 2.81, 12.13], [4.79, 7.72, 12.13], [3.44, 0.19, 12.2], [3.8, 5.11, 12.2], [0.0, 8.19, 13.3], [0.0, 3.28, 13.3], [6.06, 5.73, 13.3], [1.18, 0.82, 13.3], [1.44, 5.73, 13.3], [5.8, 0.82, 13.3], [3.8, 6.36, 14.4], [3.44, 1.45, 14.4], [4.79, 3.74, 14.47], [2.45, 8.66, 14.47], [7.21, 9.57, 15.39], [0.03, 4.66, 15.39], [6.11, 7.14, 15.61], [1.12, 2.23, 15.61], [4.74, 0.23, 16.4], [2.5, 5.14, 16.4], [3.65, 7.62, 16.62], [3.59, 2.71, 16.62], [6.02, 3.66, 17.49], [1.22, 8.57, 17.5], [7.02, 1.01, 17.57], [0.21, 5.93, 17.57], [3.6, 8.96, 18.81], [3.63, 4.05, 18.78], [2.5, 6.57, 18.74], [4.74, 1.64, 18.71], [5.06, 6.48, 18.66], [2.17, 1.56, 18.67], [0.29, 7.31, 19.63], [6.95, 2.39, 19.62], [1.2, 4.58, 19.79], [6.04, 9.5, 19.8], [3.74, 0.32, 21.09], [3.55, 5.29, 21.01], [2.6, 7.77, 21.29], [4.6, 2.87, 21.16], [1.09, 1.17, 21.45], [6.17, 6.05, 21.43], [0.08, 8.52, 21.79], [7.16, 3.59, 21.78], [0.03, 3.69, 33.5], [0.02, 6.15, 33.63], [6.06, 5.33, 31.55], [1.23, 4.51, 31.6], [0.02, 3.69, 29.6], [0.02, 6.15, 29.59], [6.06, 5.31, 27.6], [1.25, 4.53, 27.6], [0.05, 3.7, 25.64], [0.06, 6.16, 25.63], [6.14, 5.26, 23.76], [1.31, 4.56, 23.57], [0.03, 8.6, 33.5], [0.02, 1.24, 33.63], [6.06, 0.42, 31.55], [1.23, 9.42, 31.6], [0.02, 8.61, 29.6], [0.02, 1.24, 29.59], [6.05, 0.4, 27.6], [1.24, 9.44, 27.61], [0.02, 8.59, 25.69], [7.23, 1.22, 25.62], [6.06, 0.35, 23.6], [1.23, 9.44, 23.75], [2.44, 5.33, 33.5], [2.44, 7.79, 33.63], [1.23, 6.97, 31.55], [3.64, 6.15, 31.6], [2.43, 5.33, 29.6], [2.44, 7.79, 29.59], [1.24, 6.98, 27.6], [3.64, 6.15, 27.6], [2.48, 5.37, 25.56], [2.45, 7.8, 25.6], [1.23, 7.03, 23.64], [3.68, 6.15, 23.49], [2.44, 0.42, 33.5], [2.44, 2.87, 33.63], [1.23, 2.06, 31.55], [3.64, 1.24, 31.6], [2.43, 0.42, 29.6], [2.44, 2.87, 29.59], [1.23, 2.07, 27.59], [3.64, 1.24, 27.61], [2.46, 0.46, 25.6], [2.46, 2.91, 25.59], [1.17, 2.14, 23.73], [3.6, 1.26, 23.49], [4.85, 6.97, 33.5], [4.85, 9.42, 33.63], [3.64, 8.6, 31.55], [6.05, 7.79, 31.6], [4.85, 6.97, 29.6], [4.85, 9.42, 29.59], [3.64, 8.61, 27.6], [6.04, 7.77, 27.61], [4.82, 6.94, 25.59], [4.84, 9.42, 25.58], [3.63, 8.64, 23.62], [6.01, 7.77, 23.71], [4.85, 2.06, 33.5], [4.85, 4.51, 33.63], [3.64, 3.69, 31.55], [6.05, 2.87, 31.6], [4.85, 2.06, 29.6], [4.85, 4.51, 29.59], [3.64, 3.69, 27.61], [6.05, 2.86, 27.6], [4.79, 2.02, 25.6], [4.83, 4.49, 25.62], [3.66, 3.72, 23.59], [6.01, 2.82, 23.73]], "relaxed_positions_A": [[6.24, 1.88, 6.69], [1.0, 6.79, 6.69], [7.11, 9.12, 7.02], [0.13, 4.21, 7.01], [3.48, 7.27, 7.96], [3.76, 2.36, 7.96], [2.39, 4.96, 7.96], [4.84, 0.04, 7.96], [4.96, 4.85, 7.79], [2.27, 9.76, 7.78], [0.14, 5.53, 9.08], [7.1, 0.61, 9.08], [1.25, 2.82, 8.96], [5.99, 7.73, 8.95], [3.61, 8.76, 10.0], [3.63, 3.85, 10.0], [2.43, 6.33, 10.26], [4.81, 1.42, 10.26], [1.15, 9.22, 10.97], [6.09, 4.31, 10.97], [7.22, 6.83, 11.22], [0.02, 1.91, 11.22], [2.45, 2.81, 12.13], [4.79, 7.72, 12.13], [3.44, 0.19, 12.2], [3.8, 5.11, 12.2], [0.0, 8.19, 13.3], [0.0, 3.28, 13.3], [6.06, 5.73, 13.3], [1.18, 0.82, 13.3], [1.44, 5.73, 13.3], [5.8, 0.82, 13.3], [3.8, 6.36, 14.4], [3.44, 1.45, 14.4], [4.79, 3.74, 14.47], [2.45, 8.66, 14.47], [7.21, 9.57, 15.39], [0.03, 4.66, 15.39], [6.11, 7.14, 15.61], [1.12, 2.23, 15.61], [4.74, 0.23, 16.4], [2.5, 5.14, 16.4], [3.65, 7.62, 16.62], [3.59, 2.71, 16.62], [6.01, 3.66, 17.5], [1.22, 8.58, 17.5], [7.0, 1.01, 17.54], [0.23, 5.93, 17.55], [3.59, 8.97, 18.81], [3.63, 4.05, 18.79], [2.49, 6.58, 18.76], [4.73, 1.64, 18.72], [5.07, 6.49, 18.59], [2.15, 1.58, 18.6], [0.25, 7.3, 19.61], [6.97, 2.39, 19.6], [1.18, 4.59, 19.76], [6.04, 9.51, 19.78], [3.75, 0.32, 21.09], [3.51, 5.28, 21.02], [2.58, 7.79, 21.33], [4.63, 2.89, 21.18], [1.09, 1.15, 21.45], [6.11, 6.04, 21.43], [0.06, 8.51, 21.79], [7.17, 3.59, 21.78], [0.05, 3.69, 33.55], [0.04, 6.15, 33.69], [6.08, 5.33, 31.6], [1.25, 4.51, 31.65], [0.04, 3.69, 29.65], [0.04, 6.15, 29.64], [6.08, 5.3, 27.64], [1.27, 4.52, 27.63], [0.07, 3.69, 25.65], [0.08, 6.15, 25.65], [6.19, 5.24, 23.76], [1.34, 4.55, 23.58], [0.05, 8.6, 33.55], [0.04, 1.24, 33.69], [6.08, 0.42, 31.6], [1.25, 9.42, 31.65], [0.04, 8.6, 29.65], [0.04, 1.24, 29.64], [6.08, 0.39, 27.64], [1.26, 9.43, 27.64], [0.04, 8.58, 25.7], [7.25, 1.22, 25.66], [6.08, 0.33, 23.66], [1.25, 9.43, 23.75], [2.46, 5.33, 33.55], [2.46, 7.78, 33.69], [1.25, 6.97, 31.6], [3.66, 6.15, 31.65], [2.45, 5.33, 29.65], [2.46, 7.78, 29.64], [1.26, 6.98, 27.64], [3.66, 6.14, 27.64], [2.5, 5.36, 25.58], [2.48, 7.8, 25.64], [1.27, 7.03, 23.67], [3.7, 6.14, 23.51], [2.46, 0.42, 33.55], [2.46, 2.87, 33.69], [1.25, 2.05, 31.6], [3.66, 1.23, 31.65], [2.45, 0.42, 29.65], [2.46, 2.87, 29.64], [1.25, 2.07, 27.62], [3.66, 1.23, 27.64], [2.48, 0.46, 25.61], [2.47, 2.9, 25.62], [1.18, 2.12, 23.74], [3.63, 1.24, 23.51], [4.87, 6.97, 33.55], [4.87, 9.42, 33.69], [3.66, 8.6, 31.6], [6.07, 7.78, 31.65], [4.87, 6.97, 29.65], [4.87, 9.42, 29.64], [3.66, 8.6, 27.65], [6.06, 7.76, 27.64], [4.83, 6.93, 25.61], [4.86, 9.41, 25.63], [3.67, 8.63, 23.65], [6.04, 7.75, 23.73], [4.87, 2.05, 33.55], [4.87, 4.51, 33.69], [3.66, 3.69, 31.6], [6.07, 2.87, 31.65], [4.87, 2.05, 29.65], [4.87, 4.51, 29.64], [3.67, 3.69, 27.64], [6.07, 2.86, 27.63], [4.81, 2.01, 25.61], [4.86, 4.48, 25.64], [3.68, 3.72, 23.62], [6.03, 2.8, 23.73]], "largest_force_eV_per_A": 0.018}, "run_times": ["structure search with the learned potential PET-MAD and D3 (138 atoms): 232 s on 16 vCPUs (AMD EPYC).", "r²SCAN+rVV10 relaxation of a slab in our DFT code, 7 runs (66 to 138 atoms): 48 to 282 s each on 16 vCPUs (AMD EPYC, Intel Xeon).", "r²SCAN+rVV10 single point of a slab in our DFT code, 3 runs (138 atoms): 232 to 411 s each on 60 vCPUs (AMD EPYC).", "r²SCAN+rVV10 single point of a slab in our DFT code, 4 runs (66 to 72 atoms): 78 to 143 s each on 16 vCPUs (AMD EPYC)."]}